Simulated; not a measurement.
{"formula": "Sr2ZnSi2O7", "space_group": "P-42_1m", "property": "orbital make-up of the electronic states", "method": {"name": "r²SCAN, with Löwdin's projections of the states", "program": "our DFT code", "known_error": "In our tests on 61 crystals, our DFT code and VASP agreed within 0.05 eV on a centre and 1 point on a share nine times in ten, but another choice of orbitals often changes a share by 10 to 60% of itself, and typically moves a centre by 0.1 eV, or by 0.3 for an early metal's d and 0.7 for a metal's p."}, "notes": ["Our DFT code projects the states on free atoms' orbitals, made orthogonal by Löwdin's method, and our own script averages over energy, so counts and shares are approximate.", "A shell's centre is the mean energy of the middle 80% of its filled states, over all its element's atoms, and its marks are the means around their 10% and 90% points. Its count includes its share of the bonds, so a formally empty shell has one too.", "What a shell has below the lowest energy that is counted, as in the 2s bands of N, O and F, is left out, so its count can be short.", "In our tests against measurement (in arXiv:1505.05245 and arXiv:2007.11150), r²SCAN put the d states of Zn and Cd 1.6 to 3.2 eV too high.", "Energies are from the valence-band top, and states are counted down to −12 eV, or −17 for Zn 3d. A shell may have gaps between its marks, so its centre is a mean and needn't be a level. Weight in a distant band can pull a mark far out, and the centre too.", "The shares of the highest filled and the lowest empty state are means over any states that are degenerate with them. Those within 0.3 eV can differ, since a flatter band nearby can outweigh that state.", "The empty d shell of Sr is projected on for the shares, and not for the counts.", "The d shell of Sr is wide enough to take in part of the neighbours' states, so its weight in the filled states can be too high.", "The remaining notes are on the crystal's structure and ground state.", "The gap in r²SCAN is typically 20 to 30% too narrow, by our tests."], "caution": "Some of these results are doubtful; see the notes after them.", "structure": {"cell": {"a": 8.003, "c": 5.169}, "sites": [["Sr", "4e", 0.1655, 0.6655, 0.493], ["Zn", "2a", 0, 0, 0], ["Si", "4e", 0.3612, 0.8612, 0.0528], ["O", "2c", 0, 0.5, 0.8395], ["O", "4e", 0.3603, 0.8603, 0.7432], ["O", "8f", 0.0799, 0.1903, 0.8012]], "relaxed_in": "r²SCAN", "starting_structure": "a calculated one from the Materials Project"}, "values": {"filled_shells": {"Zn 3d": {"electrons_per_atom": 9.9, "centre_eV": -3.68, "lower_mark_eV": -4.9, "upper_mark_eV": -1.2}, "Si 3p": {"electrons_per_atom": 0.9, "centre_eV": -3.94, "lower_mark_eV": -6.2, "upper_mark_eV": -1.8}, "O 2p": {"electrons_per_atom": 5.3, "centre_eV": -2.41, "lower_mark_eV": -5.3, "upper_mark_eV": -0.6}}, "shares_within_0.3_eV_of_the_valence_band_top_percent": {"O 2p": 80, "Zn 3d": 16, "Sr 4d": 2, "the rest": 2}, "shares_within_0.3_eV_of_the_conduction_band_bottom_percent": {"O 2p": 6, "Sr 4d": 5, "Si 3p": 1, "the rest": 89}, "shares_of_the_highest_filled_state_percent": {"O 2p": 82, "Zn 3d": 15, "the rest": 2}, "shares_of_the_lowest_empty_state_percent": {"Sr 4d": 4, "O 2p": 4, "the rest": 92}}, "ground_state": {"method": "r²SCAN", "program": "our DFT code", "energy_above_hull_meV_per_atom": 0, "magnetic_order": "none"}, "notes_on_the_results": {"notes": ["The rest of the states lies in shells that aren't named, such as most elements' outer s, or in no orbital, as between the atoms. At the conduction-band bottom it is so large that the named shells are a poor description. Most metals' empty p shells aren't projected on, so their neighbours' counts and shares take in part of that weight."]}, "run_times": {"this_property": ["Our DFT code, r²SCAN single point with density of states, 2 runs (24 atoms, 45 k-points, 539-point k-mesh for the density of states): 27 to 39 s each on 16 vCPUs (AMD EPYC).", "Of these, the runs added for the analysis of the shells used 10 vCPU-minutes.", "Of these, the runs added for the analysis of the band edges used 7.2 vCPU-minutes."]}}